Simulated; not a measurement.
{"formula": "VSiO(PO4)2", "space_group": "P4/ncc", "property": "surface energy and band edges", "of": {"face": "(1 0 0)", "termination": "half a plane of O, with P at 1.39 Å, half a plane of O at 1.62 Å, O at 1.73 Å, O at 2.44 Å, VSiO at 2.96 Å, O at 3.48 Å, O at 4.19 Å, 2 O at 4.34 Å, P at 4.53 Å, P at 5.76 Å, 2 O at 5.95 Å and O at 6.10 Å beneath it as cut"}, "method": {"name": "r²SCAN+U (U = 1 eV on V) on a slab, with HSE06 for the band edges that are marked so", "program": "dft", "known_error": "Magnets with a gap are untested, and on ten faces of other crystals ionisation energies were on average 0.8 eV too low in r²SCAN and 0.4 eV off in HSE06, and up to 1.7 and 1.1 too low. No slab in those tests had a U."}, "notes": ["The slab was started in the crystal's magnetic order, and no other was tried at the face.", "The band edges are the crystal's own, and leave out the face's states in the gap.", "The moments are sizes, for each element's outermost atoms, however deep those lie. Each is within a sphere whose radius is about 0.4 of its atom's shortest bond, so a change in that bond at the face changes the value by that alone.", "The cut isn't flat, but goes round some atoms.", "The cut breaks 5.6 V–O (1.98 Å) bonds per nm², for the two new faces together.", "In the slab's middle, the orbitals that have a U started from the crystal's own filling. Near its faces they went on from a thinner slab's, which had started from that too. The free atoms were slightly shaken. The outer ions' other fillings weren't searched, and one may lie lower.", "The slab is bare and stoichiometric. A learned potential (PET-OMat) chose its cut and starting positions, from which r²SCAN+U relaxed it, with its middle held. A reconstruction may have been missed.", "The remaining notes are on the crystal's structure and ground state.", "r²SCAN+U can choose the wrong magnetic order, or give one to a crystal that really has none.", "A U can give moments to a compound with one d electron that really has none, as it does the metal SrVO₃, and VO₂, whose ions really pair."], "caution": "Some of these results are doubtful; see the notes after them.", "structure": {"origin_choice": 2, "cell": {"a": 8.739, "c": 8.151}, "sites": [["V", "4c", 0.25, 0.25, 0.1445], ["Si", "4b", 0.75, 0.25, 0], ["P", "8f", 0.0706, 0.9294, 0.25], ["O", "4c", 0.25, 0.25, 0.4489], ["O", "16g", 0.0886, 0.0963, 0.6902], ["O", "16g", 0.1094, 0.6905, 0.6115]], "relaxed_in": "r²SCAN+U (U = 1 eV on V)", "starting_structure": "a measured one from the Crystallography Open Database", "slab": {"atoms": 156, "thickness_A": 26.2, "surface_cell": {"a": 8.15, "b": 8.74, "gamma": 90.0}}}, "values": {"surface_energy_J_per_m2": 0.85, "ionisation_energy_eV": 8.88, "electron_affinity_eV": 6.28, "ionisation_energy_hse06_eV": 10.06, "electron_affinity_hse06_eV": 5.77, "gap_at_face_eV": 2.21, "empty_surface_states_below_conduction_bottom_eV": 0.39, "tensile_surface_stress_averaged_over_directions_N_per_m": 0.4, "outer_atoms_move_out_from_slab_middle_A": {"O": 0.03}, "moment_within_spheres_of_topmost_atoms_μB": {"V": 0.72}, "their_moment_within_spheres_in_the_crystal_μB": {"V": 0.73}}, "ground_state": {"method": "r²SCAN+U", "program": "dft", "energy_above_hull_meV_per_atom": 6, "magnetic_order": "antiferromagnetic", "kind_of_order_is_decided_in_this_method": false}, "notes_on_the_results": {"notes": ["In HSE06 the crystal and the slab may have their open shells in different states, so its band edges are less sure.", "The remaining notes are on the crystal's structure and ground state.", "The magnetic order is undecided, since the lowest states are too close to rank with confidence.", "The gap depends on the order: in r²SCAN+U and on the same k-points, another state, with a net moment of 1.0 μB per formula unit, has a gap that is 0.11 eV narrower."]}, "run_times": {"this_property": ["The learned potential PET-OMat, first guess at the structure, which DFT may not use (52 atoms): 9 s on 4 vCPUs (AMD EPYC).", "The learned potential PET-OMat, screening and relaxations of candidate slabs, 6 runs: from 8 s (at most 96 atoms) to 18 min (at most 200 atoms, 9 faces) on 16 vCPUs (AMD EPYC), summing to 33 min.", "r²SCAN+U relaxation in a fixed cell, 9 runs (spin-polarised): from 74 s (52 atoms, 3×3×3 k-mesh, 6 steps) to 11 min (156 atoms, 6 k-points, cell with vacuum, 9 steps) on 16 vCPUs, summing to 44 min.", "r²SCAN+U relaxation in a fixed cell (156 atoms, 10 k-points, spin-polarised, cell with vacuum, 7 steps): 11 min on 32 vCPUs (AMD EPYC).", "r²SCAN+U single point, 13 runs (spin-polarised): from 21 s (52 atoms, 24 k-points) to 16 min (156 atoms, 21 k-points, cell with vacuum) on 16 vCPUs (AMD EPYC), summing to 50 min.", "r²SCAN+U single point (156 atoms, 35 k-points, spin-polarised, cell with vacuum): 17 min on 32 vCPUs (AMD EPYC).", "r²SCAN+U single point with band energies, 3 runs (spin-polarised): from 21 s (52 atoms, 3×3×3 k-mesh, bands at 1 k-point) to 11 min (156 atoms, 12 k-points, bands at 17 k-points, cell with vacuum) on 16 vCPUs (AMD EPYC), summing to 19 min.", "HSE06 single point with band energies (52 atoms, 3×3×3 k-mesh, bands at 2 k-points, spin-polarised): 97 s on 32 vCPUs (AMD EPYC).", "HSE06 single point (104 atoms, 4 k-points, spin-polarised, cell with vacuum): 1.7 h on 32 vCPUs (AMD EPYC).", "Together these used 111 vCPU-hours.", "These runs were for 4 cuts of its faces together."]}}